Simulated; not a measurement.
{"formula": "PtF4", "space_group": "P2/c", "property": "phonon spectrum", "method": {"name": "harmonic phonons by finite displacements in r²SCAN+rVV10", "program": "The DFT code for the forces and phonopy 4.13 for the interpolation, with our own scripts for the force constants and sums", "known_error": "In our tests of r²SCAN on insulators without moments, the highest optical frequency at Γ, without any longitudinal shift, was typically 1.3% from the measured one (91 crystals) and the entropy at 298 K 1.2% (62), with nine in ten within about 6 and 4%, but one soft polar mode was 30% too low."}, "notes": ["The force constants are from frozen waves at 8 distinct wavevectors, on a superlattice that is at least 9 Å across.", "The LO–TO splitting is from Born charges and ε∞ found by perturbation theory with r²SCAN.", "The optical frequencies at Γ are without the shift of the longitudinal modes.", "The sums over the modes are given whether or not the crystal survives to each temperature, and leave out anharmonicity and thermal expansion.", "An instability between the calculated wavevectors could be missed, as could a weak one to a uniform strain.", "The Debye temperature is that of a Debye spectrum with the same mean frequency, and can lie far from the usual one, which rests on the sound waves.", "The dispersion's lines are in the reciprocal axes of the conventional cell, and run from Γ up to the wave that doubles the primitive cell. A point with * is interpolated, which is least sure for the lowest branches, and can make a real mode imaginary. At ζ = 0 the longitudinal modes have their shift for that direction. On a superlattice under 10 Å across, a low mode with * can be off by half or more, as one was in our test of HfVGe.", "Wavevectors q are in the reciprocal axes of the conventional cell.", "The values leave out spin–orbit coupling.", "The remaining notes are on the crystal's structure and ground state.", "In our tests on compounds of Rh, Ir, Pd, Pt or Au with oxygen or a halogen, the gap in r²SCAN+rVV10 was typically 30 to 50% narrower than HSE06's, which may itself be too wide."], "caution": "Some of these results are doubtful; see the notes after them.", "values": {"has_imaginary_modes": null, "highest_frequency_cm-1": 689, "optical_frequencies_at_gamma_cm-1": [80, 84, 112, 127, 156, 183, 185, 186, 202, 231, 251, 259, 264, 281, 285, 435, 445, 459, 470, 521, 528, 531, 537, 661, 669, 669, 673], "highest_longitudinal_frequency_at_gamma_cm-1": 689, "frequencies_at_zone_boundary_cm-1": {"q = (0, 1/2, 0)": [9, 37, 50, 53, 109, 114, 124, 169, 177, 177, 214, 214, 221, 247, 259, 270, 272, 272, 432, 444, 461, 483, 522, 530, 537, 537, 668, 670, 670, 680], "q = (1/2, 0, 0)": [19, 29, 55, 87, 102, 112, 123, 160, 177, 182, 188, 197, 227, 248, 253, 253, 286, 288, 441, 451, 455, 460, 520, 534, 535, 542, 660, 664, 670, 683], "q = (1/2, 0, 1/2)": [24, 24, 63, 63, 118, 118, 126, 126, 182, 182, 196, 196, 220, 220, 266, 266, 294, 294, 448, 448, 461, 461, 529, 529, 549, 549, 664, 664, 672, 672], "q = (0, 0, 1/2)": [27, 27, 55, 55, 119, 119, 136, 136, 181, 181, 197, 197, 217, 217, 263, 263, 299, 299, 442, 442, 473, 473, 530, 530, 543, 543, 662, 662, 681, 681], "q = (1/2, 1/2, 0)": [34, 51, 57, 66, 114, 121, 125, 169, 175, 180, 204, 208, 215, 247, 251, 262, 273, 276, 441, 451, 453, 467, 522, 535, 535, 543, 665, 668, 672, 674], "q = (1/2, 1/2, 1/2)": [44, 44, 69, 69, 125, 125, 126, 126, 180, 180, 202, 202, 216, 216, 267, 267, 288, 288, 447, 447, 461, 461, 529, 529, 543, 543, 669, 669, 669, 669], "q = (0, 1/2, 1/2)": [51, 51, 69, 69, 125, 125, 134, 134, 177, 177, 199, 199, 216, 216, 267, 267, 291, 291, 445, 445, 467, 467, 529, 529, 537, 537, 663, 663, 676, 676]}, "dispersion_cm-1": {"(ζ, 0, 0)": {"ζ = 0": [0, 0, 0, 80, 85, 112, 127, 156, 183, 185, 188, 202, 231, 251, 259, 264, 281, 285, 435, 448, 459, 470, 521, 531, 535, 537, 661, 669, 673, 681], "ζ = 1/4*": [13, 20, 39, 84, 93, 112, 125, 158, 183, 184, 186, 199, 229, 252, 253, 259, 284, 287, 437, 449, 458, 465, 520, 533, 534, 540, 661, 666, 672, 682], "ζ = 1/2": [19, 29, 55, 87, 102, 112, 123, 160, 177, 182, 188, 197, 227, 248, 253, 253, 286, 288, 441, 451, 455, 460, 520, 534, 535, 542, 660, 664, 670, 683]}, "(0, ζ, 0)": {"ζ = 0": [0, 0, 0, 80, 84, 112, 127, 158, 183, 185, 185, 208, 231, 251, 259, 264, 281, 285, 435, 445, 459, 485, 521, 528, 537, 537, 669, 669, 673, 679], "ζ = 1/4*": [6, 17, 36, 69, 101, 109, 126, 162, 177, 182, 205, 210, 224, 249, 258, 269, 275, 280, 433, 444, 460, 484, 521, 529, 537, 537, 668, 669, 671, 680], "ζ = 1/2": [9, 37, 50, 53, 109, 114, 124, 169, 177, 177, 214, 214, 221, 247, 259, 270, 272, 272, 432, 444, 461, 483, 522, 530, 537, 537, 668, 670, 670, 680]}, "(0, 0, ζ)": {"ζ = 0": [0, 0, 0, 80, 88, 112, 127, 156, 183, 185, 186, 202, 231, 251, 259, 264, 281, 285, 435, 459, 470, 479, 521, 531, 537, 562, 661, 669, 673, 686], "ζ = 1/4*": [13, 23, 40, 80, 87, 107, 136, 157, 177, 183, 193, 201, 227, 227, 254, 276, 288, 293, 435, 454, 470, 477, 524, 534, 535, 555, 660, 667, 677, 684], "ζ = 1/2": [27, 27, 55, 55, 119, 119, 136, 136, 181, 181, 197, 197, 217, 217, 263, 263, 299, 299, 442, 442, 473, 473, 530, 530, 543, 543, 662, 662, 681, 681]}}, "density_of_states": {"bin_width_cm-1": 40, "percent_of_modes": [5, 8, 6, 7, 10, 9, 9, 5, 0, 0, 2, 11, 0, 13, 0, 0, 12, 1]}, "mean_frequency_cm-1": 321, "mean_frequency_by_element_cm-1": {"Pt": 184, "F": 356}, "debye_temperature_of_the_mean_frequency_K": 617, "widest_gap_cm-1": 132, "branch_groups": [{"branches": 18, "range_cm-1": [0, 300], "kinetic_energy_percent": {"F": 72, "Pt": 28}}, {"branches": 4, "range_cm-1": [432, 485], "kinetic_energy_percent": {"F": 93}}, {"branches": 4, "range_cm-1": [520, 583], "kinetic_energy_percent": {"F": 93}}, {"branches": 4, "range_cm-1": [660, 689], "kinetic_energy_percent": {"F": 90}}], "zero_point_energy_meV_per_atom": 59.8, "vibrational_free_energy_meV_per_atom": {"50 K": 59, "100 K": 56, "200 K": 43, "298 K": 21, "600 K": -81, "1000 K": -272}, "vibrational_entropy_J_per_K_mol_atoms": {"50 K": 3.4, "100 K": 8.3, "200 K": 17.2, "298 K": 24.4, "600 K": 39.6, "1000 K": 51.9}, "isochoric_heat_capacity_J_per_K_mol_atoms": {"50 K": 4.7, "100 K": 9.7, "200 K": 16.2, "298 K": 19.7, "600 K": 23.3, "1000 K": 24.3}, "isochoric_specific_heat_at_298_K_J_per_g_K": 0.364, "mean_on_site_force_constant_N_per_m": {"Pt": 790, "F": 186}, "rms_displacement_along_one_axis_at_298_K_Å": null, "rms_displacement_along_one_axis_at_0_K_Å": null, "rms_displacement_by_axis_at_298_K_Å": null}, "structure": {"cell": {"a": 4.831, "b": 5.434, "c": 5.453, "beta": 111.54}, "sites": [["Pt", "2e", 0, 0.1338, 0.25], ["F", "4g", 0.2374, 0.1225, 0.0232], ["F", "4g", 0.2411, 0.3633, 0.491]], "relaxed_in": "r²SCAN+rVV10", "starting_structure": "a calculated one from the Open Quantum Materials Database"}, "ground_state": {"method": "r²SCAN+rVV10", "program": "dft", "energy_above_hull_meV_per_atom": 70, "magnetic_order": "none"}, "notes_on_the_results": {"notes": ["The mode of 9 cm⁻¹ at q = (0, 1/2, 0) is within the calculation's noise of zero, and so might be imaginary.", "The zone's boundary is listed only where a wave doubles the cell. The softest mode there has 72% of its kinetic energy on Pt and 28% on F, and moves the atoms mostly along c.", "A mode at Γ or on the zone's boundary is too soft, beside the calculation's noise, to be sure of its frequency or that it's real, so the displacements are unsettled and may be far off, and the sums at 50 to 200 K are less sure than the rest.", "The remaining notes are on the crystal's structure and ground state.", "The crystal lies 70 meV per atom above another structure of this formula, a measured one (COD 4030430) in space group Fdd2."]}, "run_times": {"this_property": ["r²SCAN+rVV10 single point (10 atoms, 192 k-points): 19 s on 4 vCPUs (Intel Xeon).", "r²SCAN+rVV10 single point, 72 runs: from 6 s (10 atoms, 192 k-points) to 32 s (20 atoms, 96 k-points) on 16 vCPUs, summing to 20 min.", "r²SCAN DFPT permittivity and Born charges with their ground state (10 atoms, 120 k-points, further k-points of its own for the field's response): 7 s on 16 vCPUs (AMD EPYC).", "phonopy, phonon spectrum and thermal properties from given force constants (10 atoms): 3 s on 4 vCPUs (AMD EPYC).", "phonopy, phonon density of states from given force constants (10 atoms): 2 s on 4 vCPUs (AMD EPYC).", "phonopy, phonon dispersion from given force constants (10 atoms): 2 s on 4 vCPUs (AMD EPYC).", "Together these used 5.4 vCPU-hours."]}}